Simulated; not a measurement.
{"molecule": "GaF3(CO)", "what": "The cross section and rate for the ionisation of carbonyltrifluorogallium by electrons, with its polarisability, in the gas", "formula": "CF3GaO", "ligands": {"CO": "carbonyl"}, "about": "Each species is calculated as one molecule in vacuum, in its lowest form found. Molecules are chosen to fill series, and some have never been made.", "series": ["The ions of MF3(CO), in the gas", "The ions of Ga(CO)X3, in the gas", "The ions of GaF3L (L neutral), in the gas"], "method": {"structure": "The lowest form found of the neutral, a singlet, from starts that the learned potential OrbMol-v2 proposed. It was relaxed in ωB97X-D3(BJ), in PySCF.", "cross_section": "The binary-encounter-Bethe (BEB) model of Kim and Rudd (Phys. Rev. A 50, 3954), a formula with no fitted constant, on the binding and kinetic energies of Hartree–Fock orbitals from PySCF 2.15.1. Those are in def2-TZVP. The level with the largest share (100%) of the orbital that ωB97X-D3(BJ)'s ion lacks is moved to ωB97M-V's vertical ionisation energy, as is any that lies above that, and the others keep Hartree–Fock's energies, which are often too deep. The rates depend strongly on those levels, so they're rougher than the peak. It's the total over all the ions that a collision gives, but leaves out excitation followed by autoionisation. Orbitals of like energies are listed together. Atoms beyond Ne have that basis uncontracted, and SBKJC core potentials, after Huo and Kim (Chem. Phys. Lett. 319, 576). Ionisation from those cores is left out.", "on_G₀W₀'s_levels": "The same sum, on ωB97X-D3(BJ)'s orbitals in that basis, with their binding energies from PySCF's G₀W₀ (density-fitted, by analytic continuation), and with no level moved. Each estimates a band of the photoelectron spectrum, without spin–orbit coupling, though beyond about 20 eV a real band often breaks up into satellites. Levels that DFT puts deeper than 40 eV only keep DFT's energies, and are marked so. A level's make-up is Löwdin's, in the free atoms' orbitals.", "dipole_and_polarisability": "ωB97M-V without its VV10 term, in PySCF, with all electrons in x2c-TZVPPall and diffuse functions. The polarisability is the electronic part alone, from the dipole in small static fields."}, "checks_against_measurements": ["On 13 measured peak cross sections of main-group molecules (etchants, CO2 and halides of Si, Ga, Ge and Sn), BEB on Hartree–Fock's levels is off by a mean of 1.54 Å² (20.6%), and it misses the limits that were set beforehand (20% in values, 50% in their differences, and 85% of those with the right sign). Its mean signed error is -9.8%, and its largest is 3.71 Å². Its differences between related molecules are 38% off, and 10 of the 11 that are clearly not zero have the right sign. On those 13, BEB on G₀W₀'s levels is off by 22.7%, and misses the limits too. On 7 more (alcohols, oxides of nitrogen and C2H2), which are too few to judge, the two are off by 12.5% and 20.6%, or 16.1% and 19.5% with a rough value for SiMe4.", "The rates, and the cross sections away from the peak, aren't checked.", "On 240 measured photoelectron bands up to 20 eV, of 50 small closed-shell molecules with no metal (matched in order), G₀W₀ is off by a mean of 0.24 eV (1.6%) and at most 1.0 eV, which passes the limit of 3% that was set beforehand. On 58 measured first bands of closed shells, many with heavy atoms, G₀W₀ is off by a mean of 0.15 eV (1.3%) and at most 0.5 eV, which passes the limit of 3% that was set beforehand. Radicals' aren't checked.", "On 16 measured polarisabilities (of hydrides, halides, three metallocenes and OsO4), ωB97M-V is off by a mean of 0.31 Å³ (3.6%), which passes the limit of 6% that was set beforehand, as do its trends. It had no case like this one, so this counts as unchecked."], "doubts": ["Some of these results are doubtful; see the notes after them."], "vertical_ionisation_energy_eV": {"ωB97M-V": 14.12, "PBE0-D3(BJ)": 13.55, "r²SCAN-D4": 13.0, "B2GP-PLYP-D3(BJ)": 14.09, "CCSD(T)": 14.5}, "Hartree–Fock_orbitals_[binding_eV,kinetic_eV,electrons]": [[16.7, 82.2, 4, "moved to the ionisation energy"], [16.7, 89.9, 8], [17.8, 78.9, 4], [18.4, 67.9, 2], [19.6, 54.5, 4], [20.3, 54.4, 2], [24.0, 71.9, 2], [33.8, 347.3, 10], [42.0, 108.1, 6], [43.8, 79.3, 2], [125.0, 166.5, 6], [180.9, 88.4, 2], [311.7, 436.2, 2], [564.7, 794.4, 2], [714.6, 1013.4, 6]], "BEB_cross_section_Å²": {"15 eV": 0.0546, "20 eV": 0.775, "30 eV": 3.11, "50 eV": 5.82, "70 eV": 7.07, "100 eV": 7.71, "200 eV": 7.27, "500 eV": 4.99, "1000 eV": 3.25}, "its_peak": {"eV": 119, "Å²": 7.78}, "BEB_rate_coefficient_for_Maxwellian_electrons_m³_per_s": {"kT = 2 eV": {"value": 1.5e-17, "with_the_methods'_highest_and_lowest_ionisation_energies": [1.3e-17, 2.4e-17]}, "kT = 3 eV": {"value": 2.7e-16, "with_the_methods'_highest_and_lowest_ionisation_energies": [2.5e-16, 3.6e-16]}, "kT = 5 eV": {"value": 3.4e-15, "with_the_methods'_highest_and_lowest_ionisation_energies": [3.3e-15, 3.9e-15]}, "kT = 10 eV": {"value": 2.9e-14, "with_the_methods'_highest_and_lowest_ionisation_energies": [2.9e-14, 3.1e-14]}}, "on_G₀W₀'s_levels": {"G₀W₀_levels_[binding_eV,kinetic_eV,electrons,make-up]": [[14.5, 97.3, 4, "97% F 2p"], [14.7, 86.9, 8, "94% F 2p"], [15.8, 81.1, 4, "92% F 2p"], [16.6, 69.6, 2, "56% F 2p"], [18.6, 53.3, 2, "29% F 2p"], [19.0, 56.0, 4, "69% O 2p, 27% C 2p"], [21.8, 72.4, 2, "56% O 2p, 21% O 2s"], [28.3, 347.3, 10, "97% Ga 3d"], [36.1, 108.2, 6, "87% F 2s"], [38.0, 80.6, 2, "57% O 2s"], [106.7, 165.3, 6, "100% Ga 3p", "DFT's"], [157.5, 87.8, 2, "100% Ga 3s", "DFT's"], [285.1, 435.3, 2, "99% C 1s", "DFT's"], [528.0, 793.7, 2, "100% O 1s", "DFT's"], [673.0, 1012.9, 6, "100% F 1s", "DFT's"]], "BEB_cross_section_Å²": {"15 eV": 0.0593, "20 eV": 1.26, "30 eV": 3.89, "50 eV": 6.91, "70 eV": 8.22, "100 eV": 8.86, "200 eV": 8.26, "500 eV": 5.63, "1000 eV": 3.67}, "its_peak": {"eV": 116, "Å²": 8.91}, "BEB_rate_coefficient_for_Maxwellian_electrons_m³_per_s": {"kT = 2 eV": 2.5e-17, "kT = 3 eV": 4.2e-16, "kT = 5 eV": 4.7e-15, "kT = 10 eV": 3.7e-14}, "agreement": "Its first level, at 14.52 eV, is 3% above ωB97M-V's vertical ionisation energy. Its peak is 14% above that on Hartree–Fock's levels, and its rate at kT = 3 eV is 53% above theirs."}, "in_ωB97M-V": {"dipole_moment_D": 3.28, "mean_polarisability_Å³": 5.56}, "atoms_in_ωB97X-D3(BJ)_Å": "Ga 0.000 0.000 0.000; F -0.616 -1.569 -0.453; F -0.910 1.422 -0.444; F 1.144 0.108 1.314; C 1.536 0.157 -1.686; O 2.284 0.235 -2.511", "notes_on_the_results": {"doubts": ["ωB97M-V is 0.38 eV from CCSD(T) for the vertical ionisation energy, so the main value is unsure."]}, "run_times": ["ωB97X-D3(BJ) relaxations of a neutral species, with its vibrations, and its single points in four functionals and with spin–orbit coupling, and its ions at that structure, its Hartree–Fock orbitals and its dipole in small fields, in PySCF (6 atoms): 576 s on 4 vCPUs (AMD EPYC).", "ωB97X-D3(BJ) single points of a neutral and its cation, with the neutral's Hartree–Fock orbitals and G0W0 levels, in PySCF (6 atoms): 70 s on 4 vCPUs (AMD EPYC)."]}